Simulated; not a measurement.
{"formula": "CaPaBr6", "space_group": "C2/m", "property": "effective masses", "method": {"name": "r²SCAN+rVV10 without spin–orbit coupling or phonons, as the bare bands' conductivity masses, averaged over each edge's carriers at 300 K", "program": "The DFT code and BoltzTraP2 26.3.1"}, "notes": ["A carrier's mass is the harmonic mean over directions.", "The distance to the next band is the least at one k-point, among the states within 0.1 eV of the edge.", "A density-of-states mass is that of one band with both spins which would hold as many carriers.", "The moments are held in their order, which a real crystal may have lost at 300 K. Another order, even of nearly the same energy, can halve or double a heavy mass.", "Values are capped at 50 mₑ. A heavier mass is only rough, and the interpolation's noise can make it far too light.", "In reality an actinide's 5f bands are much changed by spin–orbit coupling and by correlation, which are left out, so the figures for any edge that is made of them are only a rough guide.", "Coordinates of k are in the reciprocal axes of the conventional cell.", "The remaining notes are on the crystal's structure and ground state.", "Few compounds of Pa have been made, so a missing competing phase is likelier than usual.", "A partly filled 5f shell has several states in r²SCAN, and a calculation can end in one that is up to 0.1 eV per atom above the lowest, with another gap and another ranking of the magnetic orders.", "r²SCAN puts the filled 5f levels of protactinium too high and the empty ones too low, so the real gap may be much wider than r²SCAN's, as it was by 1.5 to 2 eV in our tests of three dioxides.", "With spin–orbit coupling a gap in r²SCAN+rVV10 is usually too narrow, so it needn't be nearer the real one than the gap without.", "r²SCAN+rVV10 can choose the wrong magnetic order, or give one to a crystal that really has none."], "caution": "Some of these results are doubtful; see the notes after them.", "structure": {"cell": {"a": 7.051, "b": 11.718, "c": 7.032, "beta": 107.21}, "sites": [["Ca", "2a", 0, 0, 0], ["Pa", "2d", 0, 0.5, 0.5], ["Br", "4i", 0.2494, 0, 0.7407], ["Br", "8j", 0.2407, 0.3348, 0.7476]], "relaxed_in": "r²SCAN+rVV10", "starting_structure": "a calculated one from the Open Quantum Materials Database"}, "values": {"electron_mass_mₑ": 6.4, "electron_masses_by_direction_mₑ": {"along [101]": 2.3, "along [10−1]": 46, "along b": "over 50"}, "electron_mass_within_layers_mₑ": 4.3, "electron_density_of_states_mass_mₑ": 6.7, "effective_density_of_conduction_states_at_300_K_per_cm3": 4.4e+20, "conduction_bottom_at": "zone-boundary point k = (0, 1, 0.5)", "distance_to_the_next_conduction_band_of_its_spin_eV": 0.02, "distance_to_the_conduction_bottom_of_the_other_spin_eV": 0.48, "hole_mass_mₑ": "over 50", "hole_masses_by_direction_mₑ": {"along b": "over 50", "at 6° from a": "over 50", "at 6° from the normal to the ab plane": "over 50"}, "hole_mass_within_layers_mₑ": "over 50", "hole_density_of_states_mass_mₑ": 22, "effective_density_of_valence_states_at_300_K_per_cm3": 2.5e+21, "valence_top_at": "Γ", "distance_to_the_next_valence_band_of_its_spin_eV": 2.11, "distance_to_the_valence_top_of_the_other_spin_eV": 2.14}, "ground_state": {"method": "r²SCAN+rVV10", "program": "dft", "energy_above_hull_meV_per_atom": 21, "magnetic_order": "ferromagnetic", "kind_of_order_is_decided_in_this_method": false}, "notes_on_the_results": {"notes": ["Electrons, whose edge lies at the zone-boundary point k = (0, 1, 0.5): 2.28 mₑ along [101], 46.1 along [10−1] and 97 along b, with a harmonic mean of 6.39. Within the layers the mass runs from 2.28 mₑ along [101] to 46.1 along [10−1], with a harmonic mean of 4.35. Their density-of-states mass, that of one band with both spins which would hold as many carriers as all their valleys do, is 6.73 mₑ. At the edge's own wavevector, the next band of its spin lies 0.15 eV higher. Among the states within 0.1 eV of the edge, that vertical distance falls to about 0.02 eV. The other spin's edge lies about 0.48 eV higher.", "Holes, whose edge lies at Γ: 510 mₑ along b, 880 at 6° from a and 3100 at 6° from the normal to the ab plane, with a harmonic mean of 870. Within the layers the mass runs from 880 mₑ at 6° from a to 3100 at 6° from the normal to the ab plane, with a harmonic mean of 1400. Their density-of-states mass, that of one band with both spins which would hold as many carriers as all their valleys do, is 21.8 mₑ. At the edge's own wavevector, the next band of its spin lies 2.25 eV lower. Among the states within 0.1 eV of the edge, that vertical distance falls to about 2.11 eV. The other spin's edge lies about 2.14 eV lower.", "The gap of these bands, 1.14 eV, is well under HSE06's, 3.22, so their edges may be other states than the real ones, or have other shapes.", "The remaining notes are on the crystal's structure and ground state.", "The ground state's moments on protactinium are the spins alone, without the orbital moments that spin–orbit coupling brings. The real moments on protactinium, and their order, may be quite different, or they may vanish.", "The magnetic order is undecided, since the lowest states are too close to rank with confidence.", "The gap depends on the order: in r²SCAN+rVV10 and on the same k-points, another state, with opposed spins and no net moment, has a gap that is 0.07 eV wider."], "on_the_method": {"known_error": "We have no test on magnets or on bands as narrow as its electrons' and holes', whose masses depend strongly on the functional, and whose real carriers often hop as small polarons."}}, "run_times": {"this_property": ["r²SCAN+rVV10 single point with band energies, 5 runs (8 atoms, 192 k-points, spin-polarised): from 17 s (bands at 299 k-points) to 40 s (bands at 320 k-points) on 16 vCPUs, summing to 2.1 min.", "BoltzTraP2, band interpolation and Boltzmann transport (8 atoms, 6 bands, 335 irreducible k-points): 5 s on 4 vCPUs (AMD EPYC).", "Together these used 34 vCPU-minutes."]}}